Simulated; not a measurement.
{"formula": "Ba2InO3F", "space_group": "P4/nmm", "property": "surface energy and band edges", "of": {"face": "(0 0 1)", "termination": "F, with Ba at 0.63 Å beneath it as cut"}, "method": {"name": "r²SCAN on a slab, with HSE06 for the band edges that are marked so", "program": "dft", "known_error": "In our tests on ten faces, ionisation energies were on average 0.4 eV off in HSE06 and 0.8 in r²SCAN, and up to 1.1 and 1.7 too low (MgO), and seven faces' affinities 0.3 and 0.4 eV off on average, and up to 0.9 and 1.2; the surface energy is untested."}, "notes": ["The cut breaks 11.5 Ba–F (2.70 Å) bonds per nm², for the two new faces together.", "The slab is bare and stoichiometric. A learned potential (PET-OMat) chose its cut and starting positions, from which r²SCAN relaxed it, with its middle held. A reconstruction may have been missed.", "The remaining notes are on the crystal's structure and ground state.", "The gap in r²SCAN is typically 20 to 30% too narrow, by our tests."], "structure": {"origin_choice": 2, "cell": {"a": 4.178, "c": 13.923}, "sites": [["Ba", "2c", 0.25, 0.25, 0.1021], ["Ba", "2c", 0.25, 0.25, 0.3801], ["In", "2c", 0.25, 0.25, 0.7663], ["O", "2c", 0.25, 0.25, 0.9179], ["O", "4f", 0.75, 0.25, 0.2591], ["F", "2c", 0.25, 0.25, 0.5743]], "relaxed_in": "r²SCAN", "starting_structure": "a calculated one from the Materials Project", "slab": {"atoms": 28, "thickness_A": 27.8, "surface_cell": {"a": 4.18, "b": 4.18, "gamma": 90.0}}}, "values": {"surface_energy_J_per_m2": 0.36, "ionisation_energy_eV": 3.56, "electron_affinity_eV": 0.73, "ionisation_energy_hse06_eV": 4.11, "electron_affinity_hse06_eV": 0.49, "gap_at_face_eV": 2.83, "tensile_surface_stress_averaged_over_directions_N_per_m": 0.6, "outer_atoms_move_out_from_slab_middle_A": {"F": -0.13}}, "ground_state": {"method": "r²SCAN", "program": "dft", "energy_above_hull_meV_per_atom": 0, "magnetic_order": "none"}, "run_times": {"this_property": ["The learned potential PET-OMat, first guess at the structure, which DFT may not use (14 atoms): 10 s on 4 vCPUs (AMD EPYC).", "The learned potential PET-OMat, screening and relaxations of candidate slabs, 3 runs (at most 128 atoms): from 34 s (1 face) to 2.8 min (12 faces) on 16 vCPUs, summing to 5.2 min.", "r²SCAN relaxation in a fixed cell (14 atoms, 16 k-points, cell with vacuum, 4 steps): 14 s on 4 vCPUs (AMD EPYC).", "r²SCAN relaxation in a fixed cell, 5 runs (cell with vacuum): from 13 s (28 atoms, 16 k-points, 4 steps) to 47 s (70 atoms, 4 k-points, 7 steps) on 16 vCPUs (AMD EPYC), summing to 2.6 min.", "r²SCAN single point, 8 runs: from 8 s (14 atoms, 25 k-points, cell with vacuum) to 39 s (42 atoms, 3 k-points, cell with vacuum) on 4 vCPUs (AMD EPYC), summing to 2.2 min.", "r²SCAN single point, 4 runs (10 k-points, cell with vacuum): from 17 s (42 atoms) to 39 s (70 atoms) on 16 vCPUs (AMD EPYC), summing to 1.8 min.", "r²SCAN single point with band energies, 3 runs (cell with vacuum): from 15 s (28 atoms, 25 k-points, bands at 23 k-points) to 88 s (70 atoms, 10 k-points, bands at 21 k-points) on 16 vCPUs (AMD EPYC), summing to 3.0 min.", "r²SCAN single point with band energies (14 atoms, 36 k-points, bands at 1 k-point): 9 s on 4 vCPUs (AMD EPYC).", "HSE06 single point with band energies (14 atoms, 36 k-points, bands at 1 k-point): 13 s on 16 vCPUs (AMD EPYC).", "HSE06 single point, 3 runs (cell with vacuum): from 9 s (14 atoms, 9 k-points) to 40 s (42 atoms, 3 k-points) on 16 vCPUs (AMD EPYC), summing to 84 s.", "Together these used 4.0 vCPU-hours.", "These runs were for 3 cuts of its faces together."]}}